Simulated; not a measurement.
{"subject": "a clean grain boundary", "material": "Al (fcc)", "boundary": "Σ53 (720)[001] symmetric tilt boundary", "method": "Plane-wave PAW DFT in our DFT code, at 0 K, without vibrations or spin–orbit coupling. The cell is a periodic bicrystal of 102 atoms, with two equivalent boundaries about 14 Å apart. r²SCAN relaxed its atoms (to 0.01 eV/Å, from a shaken start in place of the program's test for saddles) and its third vector, with the other two held at r²SCAN's bulk lattice. The boundary's energy is the bicrystal's excess over the perfect crystal, on the same k-points in the plane. The work of separation is the energy to part one boundary into two faces in the same repeat, so it has no plastic work and no larger reconstruction. The faces are as the cut leaves them, and may keep part of the boundary. r²SCAN relaxed the faces on a coarser mesh, and their energy is on the bicrystal's. The values in PBEsol and RPBE are single points on r²SCAN's structures, scaled evenly to each method's own bulk volume. The bicrystal's mesh has 64 k-points, a Gaussian smearing of 0.15 eV is extrapolated to none, and the smooth cutoff's middle is 450 eV in r²SCAN, 450 eV in PBEsol and 450 eV in RPBE. The search for lower electronic states was on for these energies.", "search": "Potentials only proposed the structures. 711 trials, many with annealing, varied the grains' slide and the boundary's number of atoms, in repeats of up to 2 coincidence cells. Most ran on the learned potential NEP89, and the learned potential PET-MAD ranked the best. The first two searches, which were independent, ended on the same energy. r²SCAN relaxed 5 candidates, and this is the lowest that ended soundly, or the simplest within 0.003 J/m² plus 0.7% of it. The cut is the weakest that the potential found among 79 flat and wavy ones.", "lab_check": "This sort missed its lab check, of clean boundaries in metals. The median of three of our higher-energy boundaries stood for a polycrystal. The energies were measured hot, and ours are at 0 K. Works of separation are unchecked.", "our_tests": "These are of samples from all our crystals. Of 62 boundaries searched again, about three times as long and from other seeds, 4 fell by 3 to 5% in energy and no other by over 1%. In 30, grains 1.7 times as thick changed the energy by 1.3% on average (at most 6.5%), and the excess volume by 0.03 Å (10% of its mean). Relaxing 13 again, with no symmetry and the program's own tolerances and test for saddles, left 12 within 0.5%, while one grain of the other transformed. On six, VASP's r²SCAN was within 3% of our DFT code's in the work of separation, and in the energy within 4%, or 0.003 J/m² for a twin of 0.02.", "doubts": ["Some of these results are doubtful; see the notes after them."], "geometry": {"relation": "The upper grain is the lower one turned by 180° about the boundary's normal.", "disorientation_deg": 31.9, "lower_grain's_directions": {"x": "[001]", "y": "[2-70]"}, "r²SCAN_lattice_constants_A": [3.995, 3.995, 3.995], "in_series": ["symmetric tilt about [001], at 31.9° (the tilt angle, which is 0° on (100))"]}, "boundary_energy_J_m2": {"r²SCAN": 0.686, "PBEsol": 0.569, "RPBE": 0.499}, "work_of_separation_J_m2": {"r²SCAN": 1.64, "PBEsol": 1.79, "RPBE": 1.36}, "agreement": "The methods agree on the sign of the boundary's energy, and span 27% of r²SCAN's value. The methods agree on the sign of the work of separation, and span 26% of r²SCAN's value.", "r²SCAN_plain_faces": {"about": "r²SCAN relaxed the perfect crystal's slab, 14 Å thick or more and in its smallest repeat, at the flat cut on this plane that the potential found weakest. Where the grains' planes differ, it's the mean of their two slabs. The work to those faces is the work of that cleaving less the boundary's energy.", "work_of_cleaving_the_perfect_crystal_J_m2": 2.31, "work_of_separation_to_those_faces_J_m2": 1.62}, "r²SCAN_form": {"about": "A bond joins atoms within 3.41 Å. An atom is disturbed if its nearest shells, of twelve or more atoms, lie, as a root mean square, over a tenth of the shortest bond from their places in either grain. A hole's radius is the distance from its middle to the nearest nucleus. Counts are for one boundary.", "excess_volume_A3_per_A2": 0.44, "repeat_in_coincidence_cells": 1, "repeat's_area_A2": 58.1, "the_boundary's_plane_is": "a mirror", "disturbed_atoms_per_nm2": 25.8, "net_bonds_missing_per_nm2": 10.3, "bonds_cut_in_separation_per_nm2": 44.8, "shortest_distances_A": {"bicrystal": {"Al–Al": 2.56}, "bulk": {"Al–Al": 2.82}}, "roomiest_hole's_radius_A": {"bicrystal": 2.33, "bulk": 2.0}}, "r²SCAN_sites": {"about": "The 12 most disturbed of the boundary's unlike sites, and then the bulk's.", "columns": ["element", "height_over_the_boundary_A", "in_each_repeat", "bonds", "shortest_bond_A", "mean_bond_A", "voronoi_volume_A3"], "rows": [["Al", 0.0, 1, 10, 2.75, 2.78, 16.4], ["Al", 0.0, 1, 10, 2.65, 2.71, 15.2], ["Al", 0.0, 1, 14, 2.88, 3.14, 20.7], ["Al", 0.0, 1, 14, 2.86, 3.08, 19.8], ["Al", 1.28, 2, 10, 2.56, 2.77, 16.5], ["Al", 1.31, 2, 10, 2.61, 2.81, 17.3], ["Al", 0.0, 1, 12, 2.84, 2.9, 17.4], ["Al", 1.74, 2, 11, 2.68, 2.81, 16.6], ["Al", 1.83, 2, 11, 2.75, 2.84, 17.3], ["Al", 2.09, 2, 12, 2.65, 2.87, 16.6], ["Al", 2.49, 2, 12, 2.7, 2.9, 17.0], ["Al", 2.39, 2, 12, 2.66, 2.87, 16.5], ["Al", "bulk", null, 12, 2.82, 2.82, 15.9]]}, "r²SCAN_other_forms": [{"repeat_in_coincidence_cells": 2, "boundary_energy_J_m2": 0.69, "excess_volume_A3_per_A2": 0.41}, {"repeat_in_coincidence_cells": 2, "boundary_energy_J_m2": 0.711, "excess_volume_A3_per_A2": 0.41}], "r²SCAN_structure": {"about": "The relaxed bicrystal, in Cartesian Å. One boundary lies at z = 14.43, and the other at about 0.", "cell": [[3.995, 0.0, 0.0], [1.997, 14.541, 0.0], [0.0, 0.0, 28.867]], "atoms": ["Al 3.99 7.31 0.00", "Al 3.99 13.64 0.00", "Al 2.00 5.27 0.00", "Al 2.00 11.56 0.00", "Al 3.99 1.11 0.00", "Al 3.99 3.51 1.28", "Al 3.99 9.77 1.31", "Al 2.00 1.53 1.74", "Al 2.00 7.81 1.83", "Al 2.00 14.02 2.09", "Al 3.99 5.93 2.39", "Al 3.99 12.19 2.49", "Al 2.00 4.03 3.03", "Al 2.00 10.31 3.12", "Al 3.99 2.03 3.61", "Al 3.99 8.38 3.78", "Al 2.00 0.10 4.06", "Al 2.00 6.47 4.33", "Al 2.00 12.73 4.54", "Al 3.99 4.55 4.94", "Al 3.99 10.85 5.10", "Al 2.00 2.61 5.48", "Al 2.00 8.93 5.67", "Al 3.99 0.68 6.01", "Al 3.99 7.01 6.27", "Al 3.99 13.30 6.51", "Al 2.00 5.08 6.84", "Al 2.00 11.39 7.03", "Al 3.99 3.15 7.40", "Al 3.99 9.46 7.60", "Al 2.00 1.24 7.93", "Al 2.00 7.53 8.17", "Al 2.00 13.87 8.42", "Al 3.99 5.61 8.76", "Al 3.99 11.93 8.95", "Al 2.00 3.69 9.34", "Al 2.00 9.99 9.50", "Al 3.99 1.81 9.89", "Al 3.99 8.07 10.10", "Al 3.99 14.45 10.37", "Al 2.00 6.16 10.66", "Al 2.00 12.51 10.82", "Al 3.99 4.23 11.31", "Al 3.99 10.51 11.41", "Al 2.00 2.35 11.94", "Al 2.00 8.61 12.04", "Al 3.99 0.52 12.34", "Al 3.99 6.73 12.61", "Al 3.99 13.01 12.70", "Al 2.00 4.77 13.13", "Al 2.00 11.03 13.15", "Al 2.00 7.23 14.43", "Al 2.00 0.90 14.43", "Al 3.99 9.27 14.43", "Al 3.99 2.98 14.43", "Al 2.00 13.43 14.43", "Al 2.00 11.03 15.71", "Al 2.00 4.77 15.74", "Al 3.99 13.01 16.17", "Al 3.99 6.73 16.26", "Al 3.99 0.52 16.52", "Al 2.00 8.61 16.83", "Al 2.00 2.35 16.92", "Al 3.99 10.51 17.46", "Al 3.99 4.23 17.56", "Al 2.00 12.51 18.05", "Al 2.00 6.16 18.21", "Al 3.99 14.45 18.49", "Al 3.99 8.07 18.77", "Al 3.99 1.81 18.97", "Al 2.00 9.99 19.37", "Al 2.00 3.69 19.53", "Al 3.99 11.93 19.92", "Al 3.99 5.61 20.11", "Al 2.00 13.87 20.44", "Al 2.00 7.53 20.70", "Al 2.00 1.24 20.94", "Al 3.99 9.46 21.27", "Al 3.99 3.15 21.46", "Al 2.00 11.39 21.84", "Al 2.00 5.08 22.03", "Al 3.99 13.30 22.36", "Al 3.99 7.01 22.60", "Al 3.99 0.68 22.86", "Al 2.00 8.93 23.19", "Al 2.00 2.61 23.38", "Al 3.99 10.85 23.77", "Al 3.99 4.55 23.93", "Al 2.00 12.73 24.33", "Al 2.00 6.47 24.54", "Al 2.00 0.10 24.81", "Al 3.99 8.38 25.09", "Al 3.99 2.03 25.25", "Al 2.00 10.31 25.74", "Al 2.00 4.03 25.84", "Al 3.99 12.19 26.38", "Al 3.99 5.93 26.47", "Al 2.00 14.02 26.78", "Al 2.00 7.81 27.04", "Al 2.00 1.53 27.13", "Al 3.99 9.77 27.56", "Al 3.99 3.51 27.59"]}, "notes_on_the_results": {"doubts": ["With all its atoms free, the cleaved cell's thin grains or its second boundary changed, and r²SCAN's work of separation was 1.65 J/m². So the half of it around that boundary was held, which can leave the work a few per cent high."]}, "run_times": ["search for the boundary's low forms, on the learned potential NEP89 (in LAMMPS) and the learned potential PET-MAD, 2 runs: 389 to 492 s each on 16 vCPUs (AMD EPYC).", "r²SCAN relaxation of the bulk, in our DFT code (1 atoms): 8 s on 16 vCPUs (AMD EPYC).", "r²SCAN relaxation of one form of the boundary, with single points of it and of the perfect crystal, in our DFT code, 3 runs (100 to 102 atoms): 108 to 678 s each on 16 vCPUs (AMD EPYC, Intel Xeon).", "r²SCAN relaxation of one form of the boundary, with single points of it and of the perfect crystal, in our DFT code, 2 runs (200 to 202 atoms): 194 to 261 s each on 32 vCPUs (AMD EPYC 9755, Intel Xeon).", "r²SCAN single points of the bicrystal and the perfect crystal, in our DFT code (102 atoms): 230 s on 32 vCPUs (AMD EPYC 9755).", "search for the weakest cut, on the learned potential PET-MAD, 2 runs (102 atoms): 65 to 95 s each on 16 vCPUs (Intel Xeon).", "r²SCAN relaxation and single point of the cleaved cell, in our DFT code, 2 runs (102 atoms): 233 to 267 s each on 32 vCPUs (AMD EPYC 9755, Intel Xeon).", "PBEsol relaxation of the bulk, in our DFT code (1 atoms): 8 s on 16 vCPUs (AMD EPYC).", "PBEsol single points of the bicrystal and the perfect crystal, in our DFT code (102 atoms): 21 s on one H100.", "PBEsol single point of the cleaved cell, in our DFT code (102 atoms): 18 s on one H100.", "RPBE relaxation of the bulk, in our DFT code (1 atoms): 9 s on 16 vCPUs (AMD EPYC).", "RPBE single points of the bicrystal and the perfect crystal, in our DFT code (102 atoms): 15 s on one H100.", "RPBE single point of the cleaved cell, in our DFT code (102 atoms): 13 s on one H100.", "r²SCAN single points of the bicrystal and the perfect crystal, in our DFT code, 2 runs (200 to 202 atoms): 23 to 28 s each on one H100.", "search for the perfect crystal's weakest flat cut, on the learned potential PET-MAD (52 atoms): 25 s on 8 vCPUs (AMD EPYC).", "r²SCAN relaxation and single point of the cleaved cell, in our DFT code (52 atoms): 11 s on one H100."]}